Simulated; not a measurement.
{"formula": "Cu3Se2", "space_group": "P-42_1m", "property": "surface energy and work function", "of": {"face": "(1 1 0)", "terminations": ["half a plane of Cu, with Se at 0.76 Å beneath it as cut", "half a plane of Cu, with Cu2Se2 at 1.30 Å beneath it as cut"]}, "method": {"name": "r²SCAN on a slab", "program": "dft", "known_error": "In our r²SCAN tests, work functions were 0.2 eV too low on average and up to 0.7 (37 faces of 16 crystals), and five elements' mean surface energies within 21% of measurement; compounds' are untested."}, "notes": ["The surface stress is rough: in our test on one face of a metal, it went from 0.8 to 1.9 N/m with the mesh and the thickness.", "The cut leaves half of one plane on each side, and a face that ends in a whole plane can have very different values.", "The cut breaks 15.5 Cu–Se (2.42 to 2.52 Å) and 9.0 Cu–Cu (2.60 to 2.64 Å) bonds per nm², for the two new faces together.", "The slab's two sides differ, so its energy and stress are their means, and any pair of numbers is in the order of the terminations.", "The slab is bare and stoichiometric. A learned potential (PET-OMat) chose its cut and starting positions, from which r²SCAN relaxed it, with its middle held. A reconstruction may have been missed, and no other thickness was tried."], "caution": "Some of these results are doubtful; see the notes after them.", "values": {"mean_surface_energy_J_per_m2": 0.55, "work_function_eV": [5.48, 5.25], "mean_tensile_surface_stress_averaged_over_directions_N_per_m": 1.1, "outer_atoms_move_out_from_slab_middle_A": [{"Cu": -1.08}, {"Cu": -0.59}]}, "structure": {"cell": {"a": 6.336, "c": 4.32}, "sites": [["Cu", "2a", 0, 0, 0], ["Cu", "4e", 0.145, 0.645, 0.2396], ["Se", "4e", 0.2697, 0.7697, 0.7356]], "relaxed_in": "r²SCAN", "starting_structure": "a measured one from the Crystallography Open Database", "slab": {"atoms": 60, "thickness_A": 13.4, "surface_cell": {"a": 8.64, "b": 8.96, "gamma": 90.0}}}, "ground_state": {"method": "r²SCAN", "program": "dft", "energy_above_hull_meV_per_atom": 0, "magnetic_order": "ferromagnetic", "kind_of_order_is_decided_in_this_method": false}, "notes_on_the_results": {"notes": ["Relaxing moves Cu atoms by up to 1.1 Å, so the values are of a face that has rearranged, and may no longer end as it was cut.", "The slab loses the crystal's weak moments, of up to 0.12 μB, so its energy is counted from the crystal without them. A run can lose moments even where they would lower its energy, so a slab with moments may be lower.", "Another cut of this face gives 0.5 J/m², as the mean of its two sides.", "The remaining notes are on the crystal's structure and ground state.", "The magnetic order is undecided, since the lowest states are too close to rank with confidence. DFT often gives a metal weak moments that the real one lacks, so this one's may not be real."]}, "run_times": {"this_property": ["The learned potential PET-OMat, first guess at the structure, which DFT may not use (10 atoms): 9 s on 4 vCPUs (AMD EPYC).", "The learned potential PET-OMat, screening and relaxations of candidate slabs, 4 runs (at most 96 atoms): from 41 s (1 face) to 7.2 min (13 faces) on 16 vCPUs (AMD EPYC), summing to 13 min.", "r²SCAN relaxation in a fixed cell, 8 runs (spin-polarised, cell with vacuum): from 63 s (30 atoms, 36 k-points, 4 steps) to 4.7 min (60 atoms, 25 k-points, 5 steps) on 16 vCPUs (AMD EPYC), summing to 25 min.", "r²SCAN single point, 16 runs: from 13 s (10 atoms, 1,296 k-points) to 3.7 min (20 atoms, 735 k-points, spin-polarised) on 16 vCPUs (AMD EPYC), summing to 25 min.", "Together these used 17 vCPU-hours.", "These runs were for 4 cuts of its faces together."]}}